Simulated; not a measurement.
{"formula": "Ni14RuGa", "space_group": "Amm2", "property": "relaxed structure and formation energy", "method": {"name": "r²SCAN", "program": "dft", "known_error": "On magnetic metals in our tests, it missed measured formation enthalpies by 0.08 eV per atom and volumes by 2% on average. Its competing phases and elements may have used any of our builds. Put on one zero, their energies agreed within 0.13 meV per atom in nine of ten, but about one magnetic run in fifty ended in another state."}, "notes": ["A learned potential took the relaxation's first steps, and DFT finished it. No distortion of lower symmetry was looked for, except any that an order of spins or orbitals brings, so the crystal may be unstable against one.", "The hull is built from a list of measured and predicted phases of these elements, in the same method. Most of those were relaxed by a learned potential and then loosely by DFT, which in a few left the potential's cell as it was.", "In our tests the cohesive energies of 22 transition metals missed by 0.4 eV per atom on average, and a compound carries its elements' errors in proportion.", "The states at the Fermi level are averaged over about 0.1 eV.", "A label such as Ni1 counts that element's sites, in the structure's order.", "The formation energy is relative to ferromagnetic fcc Ni, hcp Ru and α-Ga.", "Our list of phases has no other structure of this formula, so none was compared.", "The calculation leaves out spin–orbit coupling, which is strong on Ru, and can change or remove the moments, and with them the order and any gap.", "r²SCAN can give a metal moments that are too large, or that the real one lacks, and can choose the wrong order."], "values": {"formation_energy_eV_per_atom": -0.004, "energy_above_hull_meV_per_atom": 65, "cohesive_energy_eV_per_atom": 4.65, "band_gap_eV": 0.0, "states_at_fermi_level_per_eV_per_atom": 1.14, "unenhanced_sommerfeld_coefficient_mJ_per_K2_per_mol_of_atoms": 2.69, "density_g_per_cm3": 9.4, "volume_Å3_per_atom": 10.96, "magnetic_order": "ferromagnetic", "kind_of_order_is_decided_in_this_method": true, "net_moment_μB_per_formula_unit": 10.44, "dimensions_of_bonding": 3, "is_polar": true, "nearest_neighbours_Å": {"Ni–Ni": 2.46, "Ni–Ga": 2.49, "Ni–Ru": 2.49}, "neighbours": {"Ni1, Ni2 and Ni5": "12 Ni at 2.46 to 2.51 Å [anticuboctahedron]", "Ni3": "11 Ni at 2.47 to 2.51 Å and 1 Ru at 2.51 Å [cuboctahedron]", "Ni4": "11 Ni at 2.47 to 2.52 Å and 1 Ga at 2.50 Å [cuboctahedron]", "Ni6": "8 Ni (1 at 2.47, 4 at 2.51 and 3 at 2.52 Å), 2 Ru at 2.49 and 2.50 Å and 2 Ga at 2.49 and 2.50 Å [anticuboctahedron]", "Ni7": "10 Ni at 2.46 to 2.51 Å, 1 Ga at 2.53 Å and 1 Ru at 2.53 Å [cuboctahedron]", "Ru": "10 Ni at 2.49 to 2.53 Å and 2 Ga at 2.49 Å [anticuboctahedron]", "Ga": "10 Ni (2 at 2.49, 4 at 2.50 and 4 at 2.53 Å) and 2 Ru at 2.49 Å [anticuboctahedron]"}, "lowest_mixture_of_other_formulas": [{"formula": "Ni", "share_of_atoms": 0.688}, {"formula": "Ni3Ga", "space_group": "Pm-3m", "share_of_atoms": 0.25, "formation_energy_eV_per_atom": -0.278, "structure_is_from": "the Materials Project"}, {"formula": "Ru", "share_of_atoms": 0.062}], "energy_above_that_mixture_meV_per_atom": 65}, "structure": {"cell": {"a": 8.137, "b": 4.982, "c": 8.649}, "sites": [["Ni", "2a", 0, 0, 0], ["Ni", "2a", 0, 0, 0.4994], ["Ni", "4c", 0.2463, 0, 0.1659], ["Ni", "4c", 0.2476, 0, 0.6666], ["Ni", "4d", 0, 0.2498, 0.7484], ["Ni", "4e", 0.5, 0.2476, 0.0814], ["Ni", "8f", 0.2453, 0.2503, 0.4173], ["Ru", "2b", 0.5, 0, 0.3311], ["Ga", "2b", 0.5, 0, 0.8314]], "relaxed_in": "r²SCAN", "before_relaxation": {"source": "a calculated one from the Alexandria database", "space_group": "Amm2", "cell": {"a": 8.22, "b": 5.034, "c": 8.749}, "sites": [["Ni", "2a", 0, 0, 0], ["Ni", "2a", 0, 0, 0.4996], ["Ni", "4c", 0.2468, 0, 0.166], ["Ni", "4c", 0.2473, 0, 0.6654], ["Ni", "4d", 0, 0.2495, 0.7495], ["Ni", "4e", 0.5, 0.2479, 0.0825], ["Ni", "8f", 0.2455, 0.2495, 0.417], ["Ru", "2b", 0.5, 0, 0.3318], ["Ga", "2b", 0.5, 0, 0.8321]]}}, "run_times": {"relaxation_and_ground_state": ["The learned potential PET-OMat, first guess at the structure, which DFT may not use (16 atoms): 8 s on 4 vCPUs (AMD EPYC).", "r²SCAN single point, 2 runs (16 atoms): 63 s (180 k-points, light settings) and 78 s (48 k-points, spin-polarised) on 4 vCPUs (Intel Xeon).", "r²SCAN single point, 14 runs (16 atoms): from 21 s (180 k-points, spin-polarised, light settings) to 1.9 min (1,296 k-points, spin-polarised) on 16 vCPUs, summing to 9.5 min.", "r²SCAN relaxation, 3 runs (16 atoms): from 38 s (256 k-points, 6 steps) to 94 s (1,372 k-points, 4 steps) on 16 vCPUs (Intel Xeon), summing to 3.1 min.", "r²SCAN single point with band energies (16 atoms, 1,296 k-points, bands at 223 k-points, spin-polarised): 3.3 min on 16 vCPUs (Intel Xeon).", "Together these used 4.4 vCPU-hours."]}}